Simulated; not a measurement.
{"material": "amorphous SiO₂/largely crystalline HfO₂ with an oxide layer of 50% Ag and 50% Sr, at 10.9×10¹⁴ cations/cm²", "family": "thinner and thicker dipole layers between amorphous silica and largely crystalline hafnia", "design": {"dopant": "Ag", "codopant": "Sr", "share": 50, "cations": 12}, "added_cations_1e14_per_cm2": {"Ag": 5.44, "Sr": 5.44}, "method": "Learned potentials made this structure. NEP89 quenched the two films, and PET-MAD relaxed them, and then, with every mass set to 25 u, melted the middle of the stack at 5000 K, held it at 3200 K for 4.5 ps, cooled it to 1400 K in 9 ps and then to 100 K, and relaxed it. r²SCAN in our DFT code at 500 eV (PAW, Γ point, dipole correction) then relaxed it for up to 12 steps, towards 0.12 eV/Å. Atoms tagged 0 stayed where the potentials put them, and those tagged 2 moved as one body. The undoped stacks' and crystalline oxides' values were calculated beforehand in our DFT code, with the same PAW files. A threshold shift is the vacuum step of a blank, which is the same stack with a layer of HfO₂, less this stack's. The blank's layer has as many cations as this one. What HSE06 adds to the blank is taken from a blank with eight. No cell was tested for whether bonds still join the silica to the hafnia.", "check_against_measurements": {"summary": "At these doses this method failed its check, on La, Al and Y. With 4 cations their shifts from the blank were 0.165 V off (root mean square), where predicting no shift gives 0.166, and with 12 they were 0.37 V off, against 0.29. From the stack with no layer, which wasn't the check's zero, they were 0.05 and 0.20 V off. At both doses the three came out in the measured order, and differences between them were 0.04 and 0.31 V off, against 0.26 and 0.47 for predicting none. The measured values were interpolated or scaled from other doses. The other elements, and the gap, thickness and energy, are unchecked.", "properties": {}}, "limits": "There is no silicon channel, gate metal or fixed charge, and the layer was put at the interface by hand. The potentials have no explicit long-range electrostatics. PET-MAD's energies favour large dipoles more than r²SCAN's do, so it probably exaggerates differences between layers. The slab's free faces can set its gap. The melt's height is fixed by an assumed volume for each oxide, which the added thickness mostly repeats.", "zero_of_the_shifts": "The blank only adds HfO₂ to HfO₂, which should shift nothing, yet its vacuum step lies 0.41 ± 0.05 V from that of the stack with no layer, for an unknown cause. So the zero of these shifts is unsure by about that much, and those from the blank were mostly more negative than the measured ones.", "cells": 121, "threshold_shift_V": {"mean": -1.502, "standard_error": 0.084}, "added_thickness_angstrom": {"mean": 3.344, "standard_error": 0.025}, "slab_gap_r2SCAN_plus_HSE06_opening_eV": {"mean": 3.206, "standard_error": 0.046}, "energy_per_cation_from_crystalline_oxide_eV": {"mean": -0.48, "standard_error": 0.02}, "single_cells_shifts_V": [-1.2, -1.28, -0.85, 0.13, -0.39, -1.89, -1.29, -0.97, -2.41, -1.68, -2.42, -1.57, -0.82, -1.54, -2.9, -1.56, -0.53, -1.3, -2.06, -0.83, -1.07, -0.25, -0.44, -1.52, -1.39, -3.22, -2.52, -1.32, -0.51, -1.96, -2.93, -0.58, -1.64, -1.38, -2.11, -2.39, -0.67, -3.75, -2.6, -2.44, -1.73, -1.37, -1.24, 0.19, -1.78, -1.23, -1.28, -1.06, -2.81, -2.96, -1.62, -3.57, 0.13, -1.29, -1.53, -0.95, -0.66, -0.93, -1.76, -1.92, 0.96, -1.81, -0.92, -2.07, 0.04, -0.87, -1.57, -1.16, -2.94, -1.73, -1.39, -2.23, -2.25, -1.08, -2.03, -2.95, -2.33, -0.75, -0.93, -3.37, -2.74, -0.24, -0.44, -0.11, -2.42, -1.1, 0.09, -1.59, -2.04, -4.23, -1.46, -1.18, -1.46, -1.03, -2.71, -1.54, -2.99, -0.21, -0.92, -1.31, -0.99, -0.63, -1.99, -0.11, -0.98, -1.17, -2.11, -1.98, -1.94, 0.58, -0.75, -1.5, -1.41, -1.96, -2.01, -1.68, -1.55, -1.45, -2.29, -1.32, -2.08], "report": "Means over 121 cells, each ± its standard error. Learned potentials melted, quenched and relaxed them, and r²SCAN relaxed their middles further.\nLeft out: 4 because an atom of the melt reached an outer face; 3 because the gap was under 0.2 eV.\nThreshold shift from the blank: −1.50 ± 0.08 V. Single cells scatter by 0.92 V, with quartiles of −2.04, −1.46 and −0.93 V.\nThat is a dipole of −0.37 ± 0.02 D for each added cation, counted positive where the hafnia's side is positive.\nFrom the stack with no layer, the shift would be −1.08 ± 0.09 V. At this dose that zero came nearer the measurements, on the three elements that were compared.\nFormal ionic charges on the same atoms, with no electronic screening, would give −2.33 ± 0.33 V from the blank.\nIn 4 of the cells, HSE06 at fixed atoms moves the shift by −0.04 ± 0.01 V. That isn't included.\nNo measured shift was compared for Ag.\nMeasured with Sr alone, in other stacks: the most negative of five caps of unknown dose (Kirsch et al., Applied Physics Letters, 2008), whose shifts were 0.25 to 0.6 V in size (Sivasubramani et al., VLSI Symposium 2007).\nAg: effective coordination number 2.8, with Ag–O bonds of 2.24 Å. Of its oxygens, 61% also bind Si and 43% Hf. Its depths have a standard deviation of 2.3 Å.\nSr: effective coordination number 5.1, with Sr–O bonds of 2.52 Å. Of its oxygens, 48% also bind Si and 59% Hf. Its depths have a standard deviation of 2.5 Å.\nAgainst the stack with no layer, Si–O–Si bridges change by −1.7 ± 0.2 a cell, and oxygens on just one Si by +3.6 ± 0.4. Against the blank, whose HfO₂ itself opens about two bridges, they change by +0.6 ± 0.2 and −1.1 ± 0.4.\nThickness added to the stack with no layer: +3.34 ± 0.02 Å. The melt was held 3.41 Å taller, by an assumed 31.3 Å³ for each added cation with its oxygen, so this thickness mostly repeats an input.\nGap of the whole slab: 3.21 ± 0.05 eV, against 5.10 in the blank. It is r²SCAN's mean of 2.12 eV, plus the 1.08 eV that HSE06 adds in 4 of the cells.\nIn r²SCAN the highest filled state lies 54% on O, 43% on Ag, with 7% in the two unmelted outer layers. In r²SCAN the lowest empty state lies 46% on Ag, 43% on O, with 6% in the two unmelted outer layers. A state's shares are as our DFT code divides it among the atoms, and another division would give other shares.\nEnergy to take in a cation from Ag₂O (space group 224, relaxed in r²SCAN in VASP) and SrO (space group 225, relaxed in r²SCAN in VASP): −0.48 ± 0.02 eV. It includes what the fast quench leaves in the glass.\nThe blank's layer has as many cations as this one. What HSE06 adds to the blank is taken from a blank with eight. No cell was tested for whether bonds still join the silica to the hafnia.\nr²SCAN's root mean square force on the melted atoms was 0.29 eV/Å before it relaxed them. The largest force left in a cell has a median of 0.11 eV/Å, and is at most 1.63.", "run_times": ["melt and quench of 2 cells with the learned potential PET-MAD, 64 runs (165 atoms): 2,866 to 7,043 s each on 4 vCPUs (AMD EPYC, Intel Xeon).", "r²SCAN relaxation in our DFT code, 124 runs (165 atoms): 115 to 1,288 s each on 16 vCPUs (AMD EPYC, Intel Xeon).", "HSE06 single point in our DFT code, 4 runs (165 atoms): 513 to 999 s each on 16 vCPUs (AMD EPYC, Intel Xeon)."]}